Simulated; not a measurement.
{"formula": "Sr3Mg2Sn9", "space_group": "Immm", "property": "relaxed structure and formation energy", "method": {"name": "r²SCAN", "program": "dft", "known_error": "On alloys and other crystals with few anions or none in our tests, it missed measured formation enthalpies by 0.05 eV per atom and volumes by 1.5% on average. Its competing phases and elements may have used any of our builds. Put on one zero, their energies agreed within 0.13 meV per atom in nine of ten, but about one magnetic run in fifty ended in another state."}, "notes": ["The values with spin–orbit coupling rest on a further run, with no atom moved. All the others leave it out.", "The hull is built from a list of measured and predicted phases of these elements, in the same method. Most of those were relaxed by a learned potential and then loosely by DFT, which in a few left the potential's cell as it was.", "The states at the Fermi level are averaged over about 0.1 eV.", "A label such as Sr1 counts that element's sites, in the structure's order.", "The formation energy is relative to fcc Sr (ferromagnetic in r²SCAN, unlike the real metal; the moments lower that metal by about 8 meV per Sr atom), hcp Mg and grey Sn.", "Our list of phases has no other structure of this formula, so none was compared.", "r²SCAN puts grey tin, the reference for Sn, about 0.1 eV per atom too far below white tin, the metal (against the real difference in Mehl et al., arXiv:2010.07168). So a metal's formation energy can be about 0.1 eV too high for each Sn atom, as our fit to measured intermetallics also finds, with a wide scatter. That changes its energy above the hull only where elemental Sn is a competing phase."], "values": {"formation_energy_eV_per_atom": -0.327, "energy_above_hull_meV_per_atom": 117, "cohesive_energy_eV_per_atom": 3.05, "band_gap_eV": 0.0, "states_at_fermi_level_per_eV_per_atom": 0.41, "unenhanced_sommerfeld_coefficient_mJ_per_K2_per_mol_of_atoms": 0.96, "density_g_per_cm3": 5.59, "volume_Å3_per_atom": 29.29, "magnetic_order": "none", "formation_energy_with_spin_orbit_eV_per_atom": -0.327, "band_gap_with_spin_orbit_eV": 0.0, "states_at_fermi_level_with_spin_orbit_per_eV_per_atom": 0.41, "dimensions_of_bonding": 3, "is_polar": false, "nearest_neighbours_Å": {"Sn–Sn": 3.02, "Mg–Sn": 3.07, "Sr–Sn": 3.48}, "neighbours": {"Sr1": "12 Sn (8 at 3.58 and 4 at 4.15 Å)", "Sr2": "10 Sn (4 at 3.48, 4 at 3.59 and 2 at 3.64 Å) and 2 Mg at 3.75 Å", "Mg": "8 Sn (4 at 3.07, 2 at 3.08 and 2 at 3.33 Å) and 2 Sr at 3.75 Å", "Sn1": "4 Sn at 3.27 Å, 4 Mg at 3.33 Å and 4 Sr at 3.64 Å", "Sn2": "4 Sn (2 at 3.02, 1 at 3.19 and 1 at 3.27 Å), 2 Mg at 3.07 Å and 3 Sr (2 at 3.48 and 1 at 4.15 Å) [3 more Sn at 4.10 to 4.14 Å]", "Sn3": "4 Sn (2 at 3.02, 1 at 3.19 and 1 at 3.21 Å), 1 Mg at 3.08 Å and 4 Sr (2 at 3.58 and 2 at 3.59 Å)"}, "lowest_mixture_of_other_formulas": [{"formula": "SrSn2", "space_group": "P6_3mc", "share_of_atoms": 0.643, "formation_energy_eV_per_atom": -0.604, "structure_is_by_analogy": true}, {"formula": "Mg2Sn", "space_group": "Fm-3m", "share_of_atoms": 0.214, "formation_energy_eV_per_atom": -0.26, "structure_is_from": "the Materials Project"}, {"formula": "Sn", "share_of_atoms": 0.143}], "energy_above_that_mixture_meV_per_atom": 117}, "structure": {"cell": {"a": 4.53, "b": 12.254, "c": 14.774}, "sites": [["Sr", "2a", 0, 0, 0], ["Sr", "4i", 0, 0, 0.3074], ["Mg", "4h", 0, 0.1989, 0.5], ["Sn", "2d", 0.5, 0, 0.5], ["Sn", "8l", 0, 0.2937, 0.14], ["Sn", "8l", 0, 0.369, 0.3469]], "relaxed_in": "r²SCAN", "before_relaxation": {"source": "a calculated one from the Alexandria database", "space_group": "Immm", "cell": {"a": 4.675, "b": 12.382, "c": 14.34}, "sites": [["Sr", "2a", 0, 0, 0], ["Sr", "4i", 0, 0, 0.3052], ["Mg", "4h", 0, 0.1906, 0.5], ["Sn", "2d", 0.5, 0, 0.5], ["Sn", "8l", 0, 0.2911, 0.1414], ["Sn", "8l", 0, 0.3718, 0.3502]]}}, "notes_on_the_results": {"notes": ["DFT reaches this structure both by itself and after a learned potential has taken the relaxation's first steps. No distortion of lower symmetry was looked for, except any that an order of spins or orbitals brings, so the crystal may be unstable against one.", "No moments survive from a start with parallel spins."]}, "run_times": {"relaxation_and_ground_state": ["The learned potential PET-MAD, first guess at the structure, which DFT may not use (14 atoms): 12 s on 4 vCPUs (Intel Xeon).", "r²SCAN single point, 3 runs (14 atoms): from 20 s to 36 s (both of those: 24 k-points, spin-polarised) on 4 vCPUs, summing to 77 s.", "r²SCAN single point, 2 runs (14 atoms): 11 s (81 k-points, spin-polarised, light settings) and 14 s (288 k-points) on 16 vCPUs (AMD EPYC).", "r²SCAN relaxation, 3 runs (14 atoms): from 10 s (40 k-points, 4 steps) to 27 s (288 k-points, 7 steps) on 16 vCPUs (AMD EPYC), summing to 61 s.", "r²SCAN single point with band energies (14 atoms, 135 k-points, bands at 119 k-points): 23 s on 16 vCPUs (AMD EPYC).", "r²SCAN single point with density of states (14 atoms, 48 k-points, 384-point k-mesh for the density of states): 16 s on 16 vCPUs (AMD EPYC).", "r²SCAN+SOC single point with density of states (14 atoms, 48 k-points, 384-point k-mesh for the density of states): 53 s on 16 vCPUs (AMD EPYC).", "Together these used 53 vCPU-minutes."]}}